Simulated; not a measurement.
{"formula": "GePN3", "space_group": "P2_1", "property": "phonon spectrum", "method": {"name": "harmonic phonons by finite displacements in r²SCAN", "program": "The DFT code for the forces and phonopy 4.13 for the dynamical matrices, with our own scripts for the force constants, their interpolation and the sums", "known_error": "In our tests of r²SCAN on insulators without moments, the highest optical frequency at Γ, without any longitudinal shift, was typically 1.3% from the measured one (91 crystals) and the entropy at 298 K 1.2% (62), with nine in ten within about 6 and 4%, but one soft polar mode was 30% too low. Those tests had phonopy's usual interpolation, and not this one, which hasn't been tested against measurement. It's least sure for the softest sound waves, which it can make too stiff or too soft, and so for the displacements, above all in layers, chains or molecules."}, "notes": ["The force constants are from frozen waves at 8 distinct wavevectors, on a superlattice that is at least 9 Å across.", "The LO–TO splitting is from Born charges and ε∞ found by perturbation theory with r²SCAN.", "The optical frequencies at Γ are without the shift of the longitudinal modes.", "On a superlattice under 10 Å across the displacements may be off by 5% or more, since it has few of the long waves on which they rest.", "The sums over the modes are given whether or not the crystal survives to each temperature, and leave out anharmonicity and thermal expansion.", "An instability between the calculated wavevectors could be missed, as could a weak one to a uniform strain.", "The Debye temperature is that of a Debye spectrum with the same mean frequency, and can lie far from the usual one, which rests on the sound waves.", "Wavevectors q are in the reciprocal axes of the conventional cell.", "The remaining notes are on the crystal's structure and ground state.", "The gap in r²SCAN is typically 20 to 30% too narrow, by our tests."], "values": {"has_imaginary_modes": false, "highest_frequency_cm-1": 1341, "optical_frequencies_at_gamma_cm-1": [179, 199, 232, 271, 272, 293, 319, 333, 353, 378, 450, 452, 492, 547, 620, 657, 662, 760, 802, 804, 849, 923, 927, 977, 982, 1221, 1233], "highest_longitudinal_frequency_at_gamma_cm-1": 1341, "frequencies_at_zone_boundary_cm-1": {"q = (0, 0, 1/2)": [63, 94, 193, 212, 227, 241, 272, 274, 301, 316, 334, 350, 384, 436, 451, 499, 550, 621, 626, 654, 765, 803, 832, 866, 920, 933, 998, 1020, 1230, 1334], "q = (1/2, 0, 0)": [98, 157, 170, 172, 217, 243, 281, 286, 288, 334, 339, 360, 375, 426, 454, 486, 560, 621, 643, 654, 769, 789, 837, 864, 933, 951, 1005, 1007, 1241, 1274], "q = (1/2, 0, 1/2)": [110, 157, 160, 202, 208, 232, 260, 269, 305, 322, 330, 360, 407, 416, 460, 462, 570, 623, 642, 658, 786, 801, 812, 874, 942, 981, 983, 1017, 1227, 1267], "q = (0, 1/2, 0)": [131, 131, 150, 150, 203, 203, 239, 239, 320, 320, 350, 350, 415, 415, 487, 487, 574, 574, 665, 665, 782, 782, 866, 866, 949, 949, 1005, 1005, 1224, 1224], "q = (1/2, 1/2, 1/2)": [132, 132, 190, 190, 218, 218, 278, 278, 309, 309, 352, 352, 408, 408, 468, 468, 580, 580, 664, 664, 780, 780, 859, 859, 961, 961, 999, 999, 1237, 1237], "q = (1/2, 1/2, 0)": [137, 137, 188, 188, 235, 235, 254, 254, 321, 321, 348, 348, 400, 400, 496, 496, 560, 560, 665, 665, 786, 786, 859, 859, 943, 943, 1018, 1018, 1241, 1241], "q = (0, 1/2, 1/2)": [164, 164, 181, 181, 232, 232, 265, 265, 320, 320, 332, 332, 419, 419, 474, 474, 583, 583, 650, 650, 783, 783, 860, 860, 935, 935, 1006, 1006, 1259, 1259]}, "dispersion_cm-1": {"(ζ, 0, 0)": {"ζ = 0": [0, 0, 0, 179, 199, 235, 272, 274, 293, 333, 340, 378, 381, 451, 452, 492, 547, 623, 657, 662, 760, 804, 811, 878, 927, 951, 977, 1029, 1233, 1278], "ζ = 1/4*": [72, 92, 128, 187, 196, 238, 257, 290, 305, 336, 344, 358, 378, 440, 454, 488, 555, 623, 647, 660, 764, 795, 826, 870, 930, 951, 987, 1023, 1236, 1277], "ζ = 1/2": [98, 157, 170, 172, 217, 243, 281, 286, 288, 334, 339, 360, 375, 426, 454, 486, 560, 621, 643, 654, 769, 789, 837, 864, 933, 951, 1005, 1007, 1241, 1274]}, "(0, ζ, 0)": {"ζ = 0": [0, 0, 0, 181, 205, 232, 271, 272, 315, 319, 335, 353, 379, 450, 466, 492, 557, 620, 658, 662, 772, 802, 849, 879, 923, 966, 982, 1035, 1221, 1235], "ζ = 1/4*": [68, 92, 139, 172, 193, 224, 248, 256, 306, 321, 337, 359, 396, 436, 469, 504, 565, 590, 660, 669, 776, 793, 858, 873, 933, 962, 987, 1027, 1221, 1231], "ζ = 1/2": [131, 131, 150, 150, 203, 203, 239, 239, 320, 320, 350, 350, 415, 415, 487, 487, 574, 574, 665, 665, 782, 782, 866, 866, 949, 949, 1005, 1005, 1224, 1224]}, "(0, 0, ζ)": {"ζ = 0": [0, 0, 0, 179, 199, 232, 271, 272, 293, 331, 333, 356, 378, 452, 474, 495, 547, 622, 657, 665, 760, 804, 829, 868, 924, 927, 977, 1013, 1233, 1341], "ζ = 1/4*": [58, 68, 154, 167, 196, 255, 275, 279, 295, 314, 330, 357, 386, 442, 465, 499, 548, 621, 639, 661, 763, 802, 832, 867, 922, 930, 988, 1018, 1231, 1337], "ζ = 1/2": [63, 94, 193, 212, 227, 241, 272, 274, 301, 316, 334, 350, 384, 436, 451, 499, 550, 621, 626, 654, 765, 803, 832, 866, 920, 933, 998, 1020, 1230, 1334]}}, "density_of_states": {"bin_width_cm-1": 100, "percent_of_modes": [1, 13, 14, 15, 10, 6, 8, 6, 7, 9, 5, 0, 6, 1]}, "mean_frequency_cm-1": 561, "mean_frequency_by_element_cm-1": {"Ge": 283, "P": 578, "N": 647}, "debye_temperature_of_the_mean_frequency_K": 1076, "widest_gap_cm-1": 165, "branch_groups": [{"branches": 16, "range_cm-1": [0, 506], "kinetic_energy_percent": {"N": 49, "Ge": 34, "P": 17}}, {"branches": 4, "range_cm-1": [547, 674], "kinetic_energy_percent": {"P": 45, "N": 44, "Ge": 11}}, {"branches": 4, "range_cm-1": [760, 899], "kinetic_energy_percent": {"N": 83, "P": 13}}, {"branches": 4, "range_cm-1": [920, 1050], "kinetic_energy_percent": {"N": 84, "P": 15}}, {"branches": 2, "range_cm-1": [1215, 1341], "kinetic_energy_percent": {"N": 80, "P": 19}}], "zero_point_energy_meV_per_atom": 104.3, "vibrational_free_energy_meV_per_atom": {"50 K": 104, "100 K": 104, "200 K": 99, "298 K": 89, "600 K": 29, "1000 K": -99}, "vibrational_entropy_J_per_K_mol_atoms": {"50 K": 0.4, "100 K": 2.2, "200 K": 7.3, "298 K": 12.3, "600 K": 24.9, "1000 K": 36.3}, "isochoric_heat_capacity_J_per_K_mol_atoms": {"50 K": 1.1, "100 K": 4.6, "200 K": 10.5, "298 K": 14.7, "600 K": 20.9, "1000 K": 23.3}, "isochoric_specific_heat_at_298_K_J_per_g_K": 0.504, "mean_on_site_force_constant_N_per_m": {"Ge": 484, "P": 764, "N": 437}, "rms_displacement_along_one_axis_at_298_K_Å": {"Ge": 0.056, "P": 0.053, "N": 0.071}, "rms_displacement_along_one_axis_at_0_K_Å": {"Ge": 0.033, "P": 0.037, "N": 0.052}, "rms_displacement_by_axis_at_298_K_Å": {"Ge": {"a": 0.058, "b": 0.054, "c": 0.057}, "P": {"a": 0.054, "b": 0.05, "c": 0.053}, "N": {"a": 0.074, "b": 0.07, "c": 0.07}}}, "structure": {"cell": {"a": 5.356, "b": 4.762, "c": 5.384, "beta": 119.51}, "sites": [["Ge", "2a", 0.1813, 0, 0.1927], ["P", "2a", 0.4927, 0.511, 0.1578], ["N", "2a", 0.1746, 0.633, 0.0823], ["N", "2a", 0.2664, 0.0923, 0.5392], ["N", "2a", 0.4295, 0.1683, 0.0763]], "relaxed_in": "r²SCAN", "starting_structure": "a calculated one, made by putting other elements into a structure from the Materials Project or the Crystallography Open Database and relaxing it with the learned potential PET-OMat"}, "ground_state": {"method": "r²SCAN", "program": "dft", "energy_above_hull_meV_per_atom": 24, "magnetic_order": "none"}, "notes_on_the_results": {"notes": ["For the interpolation, each force constant, apart from the dipoles' part, which is summed by Ewald's method, is shared among its pair's periodic images, with weights that fall as the seventh power of their distance, and the shares are then adjusted to meet Born and Huang's conditions of rotational invariance and zero stress. That leaves the modes at the superlattice's own wavevectors as they were calculated.", "The zone's boundary is listed only where a wave doubles the cell. The softest mode there has 47% of its kinetic energy on Ge, 33% on N and 20% on P, and moves the atoms mostly along a. N moves furthest.", "The dispersion's lines are in the reciprocal axes of the conventional cell, and run from Γ up to the wave that doubles the primitive cell. A point with * is interpolated, which is least sure for the lowest branches, and can make a real mode imaginary, or an imaginary one real. At ζ = 0 the longitudinal modes have their shift for that direction. On a superlattice under 10 Å across, a low mode with * can be off by half or more, as one was in our test of HfVGe."]}, "run_times": {"this_property": ["r²SCAN single point, 136 runs: from 11 s (10 atoms, 128 k-points) to 25 s (20 atoms, 64 k-points) on 4 vCPUs (AMD EPYC), summing to 44 min.", "r²SCAN DFPT permittivity and Born charges with their ground state (10 atoms, 96 k-points, further k-points of its own for the field's response): 8 s on 16 vCPUs (AMD EPYC).", "phonopy, phonon spectrum and thermal properties from given force constants (10 atoms): 3 s on 4 vCPUs (Intel Xeon).", "phonopy, phonon spectrum and thermal properties from given force constants (10 atoms): 22 s on 1 vCPU (Intel Xeon).", "phonopy, phonon density of states from given force constants (10 atoms): 8 s on 1 vCPU (Intel Xeon).", "phonopy, phonon dispersion from given force constants (10 atoms): 1 s on 1 vCPU (Intel Xeon).", "Together these used 3.0 vCPU-hours."]}}